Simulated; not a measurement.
{"material": "amorphous Al₇₁Ca₂₉ oxynitride with 35% N", "family": "silicate glasses and oxynitrides", "design": {"base": "Al", "second": "Ca", "second_percent": 29, "third": null, "third_percent": 0, "fourth": null, "fourth_percent": 0, "nitrogen": 35}, "nominal_atomic_percent": {"Al": 32.97, "Ca": 13.47, "N": 18.75, "O": 34.81}, "method": "The learned potential PET-MAD-S 1.6 cooled 6 melts of about 99 atoms (starting temperature 3400 to 3700 K) at 74 to 82 K/ps, with its pressure corrected to DFT's, to 45% of their starting temperature, and then to 300 K in a few ps. r²SCAN+rVV10 then relaxed each glass's atoms and volume at 0 K. Springs kept the hot anions from pairing. So fast a quench leaves more disorder than a real glass has, and the composition may really crystallise or unmix. VASP then calculated the cells in r²SCAN+rVV10 at one k-point, without spin. A cell counts as relaxed if no force is over 0.15 eV/Å. A learned potential proposes how the ions follow a strain or a field, and directions in which it slides are pinned. That can leave one cell's modulus a fifth too high. The moduli are Voigt's averages, an upper bound. Neighbours are counted within 1.32 times the cation's usual distance to its three nearest anions, and their means are over the cations. The mean bond length averages each kind of bond's median. The formation energy is from the elements' crystals and molecules, whose runs had their own cutoff and k-meshes, with no correction. The electrons' responses are plain r²SCAN's. The spectrum is of independent electrons on a finer mesh, with the empty bands raised by HSE06's shift. Tauc's line is fitted where α is 30,000 to 200,000 per cm, and no gap is given where it ends well below the cells' lowest transitions. The index is at 633 nm, from ε∞ in a finite field, with that spectrum's dispersion.", "check_against_measurements": {"summary": "Against measurements on dense films and bulk glasses of oxides and oxynitrides, this method's mean error, and its root-mean-square error in a change, were: density 1% low and 5% (45 cases); Young's modulus 18% low and 21% (29 cases); index 1% high and 3% (34 cases); dielectric constant κ 3% low and 37% (76 cases); Tauc gap 13% low and 23% (31 cases, and 1 with no value). Over amorphous materials of all sorts, they were 1% high and 2% for 50 bond lengths, and 1% high and 13% for 53 coordination numbers. No formation energy or thermal conductivity was compared.", "properties": {"density": {"bar": "met", "least_change_taken_as_resolved": "12%"}, "Young's modulus": {"bar": "missed, with an error in a change of 21% (23% among films), against a bar of 11% and 64% for predicting no change", "least_change_taken_as_resolved": "26%"}, "refractive index": {"bar": "missed, with an error in a change of 4.1% among films, against a bar of 3.5% and 19% for predicting no change", "least_change_taken_as_resolved": "7%"}, "dielectric constant κ": {"bar": "missed, with an error in a change of 37% (45% among films), against a bar of 15% and 90% for predicting no change", "least_change_taken_as_resolved": "45%"}, "Tauc gap": {"bar": "missed, with an error in a change of 23%, against a bar of 9% and 39% for predicting no change", "least_change_taken_as_resolved": "26%"}, "mean bond length": {"bar": "missed, with an error in a change of 2.7% among films, against a bar of 2% and 22% for predicting no change", "least_change_taken_as_resolved": "4%"}, "mean coordination number": {"bar": "missed, with an error in a change of 13% (15% among films), against a bar of 10% and 69% for predicting no change", "least_change_taken_as_resolved": "17%"}}}, "density_g_per_cm3": {"mean": 2.982, "standard_error": 0.018, "cells": 6}, "youngs_modulus_gpa": {"mean": 124.008, "standard_error": 4.87, "cells": 6}, "refractive_index": {"mean": 1.848, "standard_error": 0.006, "cells": 4}, "static_dielectric_constant": {"mean": 10.648, "standard_error": 0.463, "cells": 4}, "tauc_gap_ev": {"mean": 4.138, "standard_error": 0.057, "cells": 4}, "mean_coordination": {"mean": 4.56, "standard_error": 0.026, "cells": 6}, "mean_bond_length_angstrom": {"mean": 2.044, "standard_error": 0.004, "cells": 6}, "formation_energy_ev_per_atom": {"mean": -2.537, "standard_error": 0.005, "cells": 6}, "reuss_lower_bound_on_youngs_modulus_gpa": 105.953, "neighbours": {"Al": {"N": {"number": 1.851, "median_distance_angstrom": 1.863}, "O": {"number": 2.205, "median_distance_angstrom": 1.79}}, "Ca": {"N": {"number": 1.412, "median_distance_angstrom": 2.516}, "O": {"number": 4.375, "median_distance_angstrom": 2.392}}, "N": {"Al": {"number": 3.252, "median_distance_angstrom": 1.863}, "Ca": {"number": 1.018, "median_distance_angstrom": 2.516}}, "O": {"Al": {"number": 2.087, "median_distance_angstrom": 1.79}, "Ca": {"number": 1.699, "median_distance_angstrom": 2.392}}}, "spectrum": {"note": "Near and below the gap it includes the defect states that so fast a quench leaves.", "photon_energy_ev": [3.1, 3.6, 4.1, 4.6, 5.1, 5.6, 6.1, 6.6, 7.1], "epsilon_2": [0.006, 0.008, 0.057, 0.197, 0.342, 0.605, 0.955, 1.45, 2.041]}, "notes_on_the_results": {"remarks": ["HSE06's highest filled and lowest empty levels at Γ, which may be a defect's, lie 3.60, 3.83, 2.95, 3.65 eV apart in the cells. It puts the six levels on each side of the gap 0.93 eV further apart, on average, than r²SCAN does.", "Tauc's line is fitted to the cells' mean r²SCAN spectrum of independent electrons, raised by that much, where α is 30,000 to 200,000 cm⁻¹. α first reaches 10,000 cm⁻¹ at 4.30 eV and 100,000 cm⁻¹ at 5.80 eV.", "The cells' own indices are 1.842, 1.838, 1.867, 1.845, and those cells' mean density is 2.962 g/cm³."]}, "run_times": ["melt and quench on the learned potential PET-MAD-S 1.6 (with VASP's single points, to correct its pressure), 6 runs (97 to 101 atoms): 5,678 to 6,936 s each on 4 vCPUs (AMD EPYC, Intel Xeon).", "r²SCAN+rVV10 relaxation in VASP, 6 runs (97 to 101 atoms): 196 to 519 s each on 16 vCPUs (AMD EPYC, Intel Xeon).", "r²SCAN response to a field in VASP, 4 runs (97 to 101 atoms): 608 to 1,470 s each on 16 vCPUs (AMD EPYC, Intel Xeon).", "r²SCAN+rVV10 force constants in VASP, 4 runs (97 to 101 atoms): 437 to 808 s each on 16 vCPUs (AMD EPYC, Intel Xeon).", "r²SCAN+rVV10 elastic constants in VASP, 6 runs (97 to 101 atoms): 701 to 1,250 s each on 16 vCPUs (AMD EPYC, Intel Xeon).", "HSE06 levels in VASP, 4 runs (97 to 101 atoms): 143 to 162 s each on 16 vCPUs (AMD EPYC).", "r²SCAN optical spectrum in VASP, 4 runs (97 to 101 atoms): 388 to 668 s each on 16 vCPUs (AMD EPYC, Intel Xeon)."]}